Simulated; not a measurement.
{"formula": "LaPdIn5", "space_group": "P4/mmm", "property": "relaxed structure and formation energy", "method": {"name": "r²SCAN", "program": "dft", "known_error": "On alloys and other crystals with few anions or none in our tests, it missed measured formation enthalpies by 0.05 eV per atom and volumes by 1.5% on average. Its competing phases and elements may have used one too. Put on one zero, their energies agreed within 0.13 meV per atom in nine of ten, but about one magnetic run in fifty ended in another state."}, "notes": ["A learned potential took the relaxation's first steps, and DFT finished it. No distortion of lower symmetry was looked for, except any that an order of spins or orbitals brings, so the crystal may be unstable against one.", "The hull is built from a list of measured and predicted phases of these elements, in the same method. Most of those were relaxed by a learned potential and then loosely by DFT, which in a few left the potential's cell as it was.", "In our tests the cohesive energies of 22 transition metals missed by 0.4 eV per atom on average, and a compound carries its elements' errors in proportion.", "The states at the Fermi level are averaged over about 0.1 eV.", "A label such as In1 counts that element's sites, in the structure's order.", "Our list of phases has no other structure of this formula, so none was compared."], "values": {"formation_energy_eV_per_atom": -0.565, "energy_above_hull_meV_per_atom": 0, "cohesive_energy_eV_per_atom": 3.43, "band_gap_eV": 0.0, "states_at_fermi_level_per_eV_per_atom": 0.41, "unenhanced_sommerfeld_coefficient_mJ_per_K2_per_mol_of_atoms": 0.98, "density_g_per_cm3": 7.87, "volume_Å3_per_atom": 24.71, "magnetic_order": "none", "dimensions_of_bonding": 3, "is_polar": false, "nearest_neighbours_Å": {"Pd–In": 2.81, "In–In": 2.99, "La–In": 3.33}, "neighbours": {"La": "12 In (8 at 3.33 and 4 at 3.37 Å)", "Pd": "8 In at 2.81 Å [cube]", "In1": "8 In at 3.33 Å and 4 La at 3.37 Å [cuboctahedron]", "In2": "2 Pd at 2.81 Å, 7 In (1 at 2.99, 2 at 3.33 and 4 at 3.37 Å) and 2 La at 3.33 Å"}, "shortest_distances_of_other_pairs_Å": {"La–Pd": 3.82}, "lowest_mixture_of_other_formulas": [{"formula": "La2PdIn8", "space_group": "P4/mmm", "share_of_atoms": 0.673, "formation_energy_eV_per_atom": -0.577, "structure_is_by_analogy": true}, {"formula": "Pd3In7", "space_group": "Im-3m", "share_of_atoms": 0.204, "formation_energy_eV_per_atom": -0.458, "structure_is_from": "the Materials Project"}, {"formula": "LaPdIn4", "space_group": "Cmcm", "share_of_atoms": 0.122, "formation_energy_eV_per_atom": -0.636, "structure_is_by_analogy": true}], "energy_above_that_mixture_meV_per_atom": -5}, "structure": {"cell": {"a": 4.759, "c": 7.636}, "sites": [["La", "1a", 0, 0, 0], ["Pd", "1b", 0, 0, 0.5], ["In", "1c", 0.5, 0.5, 0], ["In", "4i", 0, 0.5, 0.3044]], "relaxed_in": "r²SCAN", "before_relaxation": {"source": "a calculated one from the Alexandria database", "space_group": "P4/mmm", "cell": {"a": 4.799, "c": 7.638}, "sites": [["La", "1a", 0, 0, 0], ["Pd", "1b", 0, 0, 0.5], ["In", "1c", 0.5, 0.5, 0], ["In", "4i", 0, 0.5, 0.3019]]}}, "notes_on_the_results": {"notes": ["The formation energy is relative to double hcp La, fcc Pd (ferromagnetic in r²SCAN, unlike the real metal; the moments lower it by about 10 meV per atom) and tetragonal In.", "The relaxed crystal is itself among the listed phases, one from Alexandria.", "No moments survive from a start with parallel spins."]}, "run_times": {"relaxation_and_ground_state": ["The learned potential PET-MAD, first guess at the structure, which DFT may not use (7 atoms): 12 s on 4 vCPUs (AMD EPYC).", "r²SCAN single point, 4 runs (7 atoms): from 8 s (192 k-points, light settings) to 14 s (192 k-points, spin-polarised, light settings) on 4 vCPUs (AMD EPYC), summing to 45 s.", "r²SCAN relaxation (7 atoms, 216 k-points, 5 steps): 16 s on 4 vCPUs (AMD EPYC).", "r²SCAN single point with band energies (7 atoms, 256 k-points, bands at 144 k-points): 25 s on 4 vCPUs (AMD EPYC).", "Together these used 6.5 vCPU-minutes."]}}